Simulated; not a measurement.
{"material": "La(001) on Ti₂N(101) (anti-rutile structure)", "family": "metal films on conducting carbides and nitrides", "design": {"metal": "La(001)", "substrate": "Ti2N(101)"}, "interface": "La(001) on Ti₂N(101) (anti-rutile structure)", "metal_structure": "fcc", "model": "A clean film on a clean face, at 0 K. It is strained to a common cell with at least six of its atoms to a layer, and never to a smaller one or a multiple of that, even where the two lattices match, so it usually meets the face at many different sites. The work of adhesion is the work to part them, or twice the metal's surface energy if that is less. The contact angle follows from it by the Young–Dupré equation.", "method": "r²SCAN+rVV10 with PAW at 450 eV, in the DFT code. The learned potential PET-MAD searched for the face's reconstruction and the film's placing, and DFT relaxed the lowest that it found, with the ceramic's lower half held and the film's outer layers rigid. There is no dipole correction. Each material's crystal and surface energy, and an insulator's band edges, were calculated once beforehand, and aren't among this design's timed runs.", "check_against_measurements": {"summary": "The work of adhesion was compared with published wetting, mostly read at second hand (Samsonov 1980, Xiao 1996, Nicholas 1998, Frage 2002, and others). Nearly all is of liquid drops, whose works were divided by 0.78, the median ratio of the liquids' measured tensions to the calculated surface energies. Only six pairs on these crystals were scored, too few for a verdict. Changes between Ag, Cu, Co and Ni on TiN were 0.89 J/m² off, against 1.68 for predicting none. The one change of substrate was 2.7 J/m² off, against a single doubtful angle for Co on ZrN, so the least change is supported only for a change of metal. On TiN and TiC, Ag, Cu, Co and Sn came out 0.5 to 1.2 J/m² too high. Pairs that reacted in the laboratory or were disputed were left out, though some are allowed here, such as Co on TiC. The angle was not scored, and the height is unchecked. Those six are all on the rock salt structure. Two that were found later, Cu on Mo₂C and Ag on Ti₂SnC, were missed by 0.1 and 0.2 J/m². The second was calculated to wet fully, so its value is just twice silver's surface energy. The other structures are unchecked, as are films of Sb, Bi and compounds.", "properties": {"work of adhesion": {"bar": "missed, with an error in a change of 1.30 J/m² where at most 0.45 was allowed, on 4 independent changes where 8 were needed", "least_change_taken_as_resolved": "1.5 J/m²"}}}, "caution": "Some of these results are doubtful; see the notes after them.", "work_of_adhesion_J_per_m2": 1.68, "work_to_part_J_per_m2": 2.53, "work_to_part_before_sides_relax_J_per_m2": 2.97, "work_to_part_by_PET_MAD_J_per_m2": 2.09, "given_back_as_sides_relax_J_per_m2": {"film": 0.37, "ceramic": 0.08}, "contact_angle_degrees": 0, "metal_surface_energy_J_per_m2": 0.84, "ceramic_surface_energy_mean_of_both_faces_J_per_m2": 2.99, "first_layer_above_highest_ceramic_atom_angstrom": 1.93, "first_layer_to_nearest_ceramic_atom": {"La–Ti": {"least_angstrom": 2.72, "mean_angstrom": 3.0, "film_atoms": 8, "film_atoms_near_the_least": 5, "near_means_within_angstrom": 0.35}, "La–N": {"least_angstrom": 2.55, "mean_angstrom": 2.61, "film_atoms": 8, "film_atoms_near_the_least": 8, "near_means_within_angstrom": 0.35}}, "in_the_top_angstrom_of_a_cell_of_the_bare_face": "2 Ti and 2 N", "area_angstrom2": 113.8, "film_principal_strains": [0.0684, -0.0267], "angle_as_laid_between_film_shortest_in_plane_bond_and_face_shortest_repeat_degrees": 35.1, "k_mesh": [4, 2, 1], "crystals": ["Ti₂N is indexed in P42/mnm, with a = 4.925 Å, c = 3.019 Å, as DFT relaxed it. It started from the Crystallography Open Database's entry 1100031, which PET-MAD relaxed first."], "structure_relaxed_by_PET_MAD": {"cell_angstrom": [[-5.776, 4.925, 0.0], [-11.553, -9.85, 0.0], [0.0, 0.0, 29.682]], "elements": ["Ti", "Ti", "Ti", "Ti", "Ti", "Ti", "Ti", "Ti", "N", "N", "N", "N", "N", "N", "N", "N", "Ti", "Ti", "Ti", "Ti", "Ti", "Ti", "Ti", "Ti", "Ti", "Ti", "Ti", "Ti", "Ti", "Ti", "Ti", "Ti", "N", "N", "N", "N", "N", "N", "N", "N", "Ti", "Ti", "Ti", "Ti", "Ti", "Ti", "Ti", "Ti", "Ti", "Ti", "Ti", "Ti", "Ti", "Ti", "Ti", "Ti", "N", "N", "N", "N", "N", "N", "N", "N", "Ti", "Ti", "Ti", "Ti", "Ti", "Ti", "Ti", "Ti", "Ti", "Ti", "Ti", "Ti", "Ti", "Ti", "Ti", "Ti", "N", "N", "N", "N", "N", "N", "N", "N", "Ti", "Ti", "Ti", "Ti", "Ti", "Ti", "Ti", "Ti", "La", "La", "La", "La", "La", "La", "La", "La", "La", "La", "La", "La", "La", "La", "La", "La", "La", "La", "La", "La", "La", "La", "La", "La", "La", "La", "La", "La", "La", "La", "La", "La"], "positions_angstrom": [[-10.02, -1.518, 5.503], [-10.02, -6.443, 5.503], [-4.244, 3.407, 5.503], [-4.244, -1.518, 5.503], [-7.138, -0.95, 5.5], [-7.138, -5.875, 5.5], [-12.914, -5.875, 5.5], [-1.361, -0.95, 5.5], [-5.99, -2.518, 5.941], [-11.767, -2.518, 5.941], [-11.767, -7.443, 5.941], [-5.99, 2.407, 5.941], [-8.88, -4.868, 5.941], [-14.656, -4.868, 5.941], [-3.103, 0.056, 5.941], [-8.88, 0.056, 5.941], [-7.734, -3.369, 6.743], [-13.51, -3.369, 6.743], [-1.957, 1.556, 6.743], [-7.734, 1.556, 6.743], [-10.623, -4.019, 6.745], [-10.623, -8.944, 6.745], [-4.846, 0.906, 6.745], [-4.846, -4.019, 6.745], [-5.91, -1.486, 7.863], [-11.686, -1.486, 7.863], [-11.686, -6.412, 7.863], [-5.91, 3.438, 7.863], [-8.798, -0.977, 7.863], [-8.798, -5.902, 7.863], [-14.575, -5.902, 7.863], [-3.022, -0.977, 7.863], [-7.61, -2.47, 8.602], [-13.387, -2.47, 8.602], [-13.387, -7.395, 8.602], [-7.61, 2.455, 8.602], [-10.498, -4.918, 8.602], [-16.274, -4.918, 8.602], [-4.722, 0.007, 8.602], [-10.498, 0.007, 8.602], [-9.263, -3.463, 9.362], [-15.039, -3.463, 9.362], [-3.486, 1.462, 9.362], [-9.263, 1.462, 9.362], [-6.374, -3.924, 9.362], [-12.151, -3.924, 9.362], [-12.151, -8.849, 9.362], [-6.374, 1.001, 9.362], [-7.532, -1.476, 10.426], [-7.53, -6.406, 10.433], [-13.284, -6.418, 10.432], [-1.73, -1.5, 10.424], [-10.425, -0.975, 10.425], [-10.41, -5.889, 10.435], [-4.615, 3.953, 10.428], [-4.623, -0.982, 10.434], [-9.206, -2.438, 11.184], [-9.196, -7.368, 11.191], [-3.4, 2.464, 11.175], [-3.394, -2.471, 11.181], [-6.315, -4.919, 11.182], [-12.082, -4.924, 11.191], [-0.507, -0.015, 11.169], [-6.295, -0.017, 11.182], [-10.923, -3.38, 11.915], [-10.911, -8.308, 11.892], [-5.115, 1.519, 11.892], [-5.084, -3.436, 11.936], [-8.013, -3.945, 11.914], [-13.808, -3.991, 11.902], [-2.222, 0.914, 11.874], [-7.984, 0.939, 11.945], [-9.122, -1.531, 13.062], [-9.083, -6.49, 13.09], [-14.794, -6.54, 13.063], [-3.226, -1.621, 13.056], [-6.168, -0.923, 13.052], [-11.991, -0.852, 13.07], [-11.937, -5.778, 13.086], [-6.139, 4.009, 13.029], [-10.897, -2.407, 13.788], [-10.843, -7.383, 13.777], [-5.011, 2.478, 13.803], [-4.984, -2.438, 13.81], [-7.984, -4.894, 13.778], [-13.735, -4.944, 13.787], [-2.096, -0.054, 13.74], [-7.905, -0.048, 13.818], [-6.716, -3.367, 14.312], [-12.716, -3.25, 14.286], [-12.64, -8.204, 14.29], [-6.701, 1.521, 14.406], [-9.748, -4.011, 14.323], [-15.569, -4.155, 14.284], [-3.881, 0.793, 14.174], [-9.608, 0.905, 14.406], [-7.708, -1.006, 16.195], [-10.43, 3.38, 16.224], [-13.594, -0.235, 16.43], [-16.125, -2.156, 16.345], [-18.834, -5.551, 16.168], [-10.72, -1.79, 16.331], [-18.982, -0.309, 16.376], [-21.536, -2.481, 16.409], [-6.996, 1.642, 18.398], [-9.732, 4.258, 19.153], [-10.831, 0.884, 18.472], [-13.284, -2.231, 18.938], [-15.879, -5.122, 18.896], [-13.87, 3.137, 19.167], [-16.287, 0.223, 18.998], [-18.67, -2.855, 18.893], [-8.839, 1.192, 21.567], [-11.727, 3.654, 21.567], [-13.893, 0.576, 21.567], [-16.059, -2.502, 21.567], [-18.225, -5.58, 21.567], [-11.005, -1.886, 21.567], [-18.947, -0.039, 21.567], [-21.114, -3.117, 21.567], [-6.311, 1.5, 24.182], [-9.2, 3.962, 24.182], [-11.366, 0.884, 24.182], [-13.532, -2.194, 24.182], [-15.698, -5.272, 24.182], [-14.254, 3.346, 24.182], [-16.42, 0.268, 24.182], [-18.586, -2.81, 24.182]]}, "structure_relaxed_by_DFT": {"cell_angstrom": [[-5.776, 4.925, 0.0], [-11.553, -9.85, 0.0], [0.0, 0.0, 29.682]], "elements": ["Ti", "Ti", "Ti", "Ti", "Ti", "Ti", "Ti", "Ti", "N", "N", "N", "N", "N", "N", "N", "N", "Ti", "Ti", "Ti", "Ti", "Ti", "Ti", "Ti", "Ti", "Ti", "Ti", "Ti", "Ti", "Ti", "Ti", "Ti", "Ti", "N", "N", "N", "N", "N", "N", "N", "N", "Ti", "Ti", "Ti", "Ti", "Ti", "Ti", "Ti", "Ti", "Ti", "Ti", "Ti", "Ti", "Ti", "Ti", "Ti", "Ti", "N", "N", "N", "N", "N", "N", "N", "N", "Ti", "Ti", "Ti", "Ti", "Ti", "Ti", "Ti", "Ti", "Ti", "Ti", "Ti", "Ti", "Ti", "Ti", "Ti", "Ti", "N", "N", "N", "N", "N", "N", "N", "N", "Ti", "Ti", "Ti", "Ti", "Ti", "Ti", "Ti", "Ti", "La", "La", "La", "La", "La", "La", "La", "La", "La", "La", "La", "La", "La", "La", "La", "La", "La", "La", "La", "La", "La", "La", "La", "La", "La", "La", "La", "La", "La", "La", "La", "La"], "positions_angstrom": [[-10.02, -1.518, 5.503], [-10.02, -6.443, 5.503], [-4.244, 3.407, 5.503], [-4.244, -1.518, 5.503], [-7.138, -0.95, 5.5], [-7.138, -5.875, 5.5], [-12.914, -5.875, 5.5], [-1.361, -0.95, 5.5], [-5.99, -2.518, 5.941], [-11.767, -2.518, 5.941], [-11.767, -7.443, 5.941], [-5.99, 2.407, 5.941], [-8.88, -4.868, 5.941], [-14.656, -4.868, 5.941], [-3.103, 0.056, 5.941], [-8.88, 0.056, 5.941], [-7.734, -3.369, 6.743], [-13.51, -3.369, 6.743], [-1.957, 1.556, 6.743], [-7.734, 1.556, 6.743], [-10.623, -4.019, 6.745], [-10.623, -8.944, 6.745], [-4.846, 0.906, 6.745], [-4.846, -4.019, 6.745], [-5.91, -1.486, 7.863], [-11.686, -1.486, 7.863], [-11.686, -6.412, 7.863], [-5.91, 3.438, 7.863], [-8.798, -0.977, 7.863], [-8.798, -5.902, 7.863], [-14.575, -5.902, 7.863], [-3.022, -0.977, 7.863], [-7.61, -2.47, 8.602], [-13.387, -2.47, 8.602], [-13.387, -7.395, 8.602], [-7.61, 2.455, 8.602], [-10.498, -4.918, 8.602], [-16.274, -4.918, 8.602], [-4.722, 0.007, 8.602], [-10.498, 0.007, 8.602], [-9.263, -3.463, 9.362], [-15.039, -3.463, 9.362], [-3.486, 1.462, 9.362], [-9.263, 1.462, 9.362], [-6.374, -3.924, 9.362], [-12.151, -3.924, 9.362], [-12.151, -8.849, 9.362], [-6.374, 1.001, 9.362], [-7.534, -1.48, 10.427], [-7.537, -6.399, 10.423], [-13.302, -6.405, 10.423], [-1.745, -1.489, 10.417], [-10.423, -0.983, 10.424], [-10.421, -5.902, 10.425], [-4.634, 3.939, 10.423], [-4.637, -0.987, 10.427], [-9.205, -2.449, 11.186], [-9.199, -7.373, 11.182], [-3.41, 2.468, 11.179], [-3.405, -2.462, 11.179], [-6.313, -4.927, 11.18], [-12.09, -4.929, 11.185], [-0.517, -0.012, 11.168], [-6.301, -0.013, 11.183], [-10.901, -3.419, 11.914], [-10.891, -8.341, 11.894], [-5.101, 1.496, 11.897], [-5.097, -3.434, 11.91], [-8.005, -3.952, 11.9], [-13.79, -3.96, 11.907], [-2.208, 0.955, 11.877], [-7.989, 0.953, 11.914], [-9.116, -1.532, 13.06], [-9.107, -6.459, 13.054], [-14.854, -6.503, 13.058], [-3.263, -1.577, 13.046], [-6.19, -0.933, 13.044], [-12.007, -0.906, 13.044], [-11.985, -5.824, 13.06], [-6.163, 3.998, 13.017], [-10.859, -2.432, 13.779], [-10.829, -7.372, 13.758], [-5.034, 2.464, 13.8], [-4.999, -2.445, 13.787], [-7.958, -4.92, 13.767], [-13.733, -4.952, 13.78], [-2.089, -0.046, 13.75], [-7.908, -0.023, 13.779], [-6.732, -3.38, 14.291], [-12.628, -3.325, 14.296], [-12.598, -8.23, 14.285], [-6.729, 1.537, 14.352], [-9.694, -4.008, 14.325], [-15.5, -4.068, 14.299], [-3.837, 0.829, 14.226], [-9.634, 0.895, 14.33], [-7.694, -0.839, 16.187], [-10.43, 3.246, 16.21], [-13.547, -0.189, 16.382], [-16.238, -1.932, 16.257], [-18.67, -5.554, 16.201], [-10.716, -1.715, 16.256], [-19.114, -0.41, 16.346], [-21.641, -2.51, 16.39], [-6.741, 1.642, 18.723], [-9.377, 4.25, 19.287], [-10.958, 0.828, 18.737], [-13.519, -2.307, 19.025], [-15.896, -5.036, 19.081], [-14.028, 3.169, 19.275], [-16.413, 0.456, 18.955], [-18.697, -2.77, 19.054], [-8.85, 1.251, 21.5], [-11.739, 3.714, 21.5], [-13.905, 0.636, 21.5], [-16.071, -2.442, 21.5], [-18.237, -5.521, 21.5], [-11.017, -1.827, 21.5], [-18.959, 0.02, 21.5], [-21.125, -3.058, 21.5], [-6.323, 1.559, 24.115], [-9.211, 4.021, 24.115], [-11.378, 0.943, 24.115], [-13.544, -2.135, 24.115], [-15.71, -5.213, 24.115], [-14.266, 3.406, 24.115], [-16.432, 0.328, 24.115], [-18.598, -2.75, 24.115]]}, "work_of_adhesion_is_capped": "The calculated work to part is larger than the metal's own work of cohesion, so the work of adhesion is the latter. The work to part is the interface's, and a margin of under about 0.1 J/m² doesn't settle which would break first.", "notes_on_the_results": {"warnings": ["The first layer's atoms have moved sideways against one another by 1.0 Å in rms, so that layer has turned or rearranged under the rest of the film, and the results are for that structure. In PET-MAD this placing takes 2.09 J/m² to part, against a median of 2.06 for all 16.", "Relaxed from where they part, the two sides would give 2.61 J/m². The work to part is less, since a side lies lower when it's relaxed as it was first made."]}, "run_times": ["search of a film's placings with PET-MAD (128 atoms): 112 s on 16 vCPUs (AMD EPYC).", "r²SCAN+rVV10 relaxation of a slab, 5 runs (32 to 128 atoms): 112 to 1,299 s each on 16 vCPUs (AMD EPYC, Intel Xeon)."]}